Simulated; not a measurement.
{"formula": "Co4Ga", "space_group": "I4/m", "property": "surface energy and work function", "of": {"face": "(1 2 1)", "termination": "Co4Ga, with Co4Ga at 2.06 Å beneath it as cut"}, "method": {"name": "r²SCAN on a slab", "program": "dft", "known_error": "In our r²SCAN tests on four faces of Fe and Ni, work functions were 0.25 to 1.0 eV too low, and Fe's mean surface energy matched measurement; other magnets' are untested."}, "notes": ["The slab was started in the crystal's magnetic order, and no other was tried at the face.", "The surface stress is rough: in our test on one face of a metal, it went from 0.8 to 1.9 N/m with the mesh and the thickness.", "The moments are sizes, for each element's outermost atoms, however deep those lie. Each is within a sphere whose radius is about 0.4 of its atom's shortest bond, so a change in that bond at the face changes the value by that alone.", "The cut breaks 32.6 Co–Co (2.45 to 2.57 Å) and 21.7 Co–Ga (2.52 to 2.55 Å) bonds per nm², for the two new faces together.", "The slab is bare and stoichiometric. A learned potential (PET-OMat) chose its cut and starting positions, from which r²SCAN relaxed it. A reconstruction may have been missed, and no other thickness was tried.", "The remaining notes are on the crystal's structure and ground state.", "r²SCAN puts the magnetic metals Cr, Fe and Co too low in energy beside many of their compounds, so one that has been made can seem unstable, most of all where that element is among its competing phases.", "r²SCAN can give a metal moments that are too large, or that the real one lacks, and can choose the wrong order."], "structure": {"cell": {"a": 5.612, "c": 3.616}, "sites": [["Co", "8h", 0.1959, 0.4032, 0], ["Ga", "2a", 0, 0, 0]], "relaxed_in": "r²SCAN", "starting_structure": "a guess, made by putting other elements into a known structure and scaling its cell", "slab": {"atoms": 30, "thickness_A": 12.4, "surface_cell": {"a": 4.36, "b": 6.72, "gamma": 70.5}}}, "values": {"surface_energy_J_per_m2": 1.89, "work_function_eV": 4.9, "tensile_surface_stress_averaged_over_directions_N_per_m": 3.6, "outer_atoms_move_out_from_slab_middle_A": {"Co": -0.08, "Ga": 0.27}, "moment_within_spheres_of_topmost_atoms_μB": {"Co": 1.92}, "their_moment_within_spheres_in_the_crystal_μB": {"Co": 1.78}}, "ground_state": {"method": "r²SCAN", "program": "dft", "energy_above_hull_meV_per_atom": 44, "magnetic_order": "ferromagnetic"}, "run_times": {"this_property": ["The learned potential PET-OMat, first guess at the structure, which DFT may not use (5 atoms): 8 s on 4 vCPUs (AMD EPYC).", "The learned potential PET-OMat, screening and relaxations of candidate slabs, 3 runs (at most 96 atoms): from 23 s (1 face) to 2.1 min (15 faces) on 16 vCPUs, summing to 3.1 min.", "r²SCAN relaxation in a fixed cell, 5 runs (spin-polarised, cell with vacuum): from 61 s (15 atoms, 100 k-points, 6 steps) to 3.2 min (40 atoms, 45 k-points, 4 steps) on 16 vCPUs (AMD EPYC), summing to 11 min.", "r²SCAN single point, 10 runs (spin-polarised): from 39 s (5 atoms, 3,744 k-points) to 3.9 min (40 atoms, 91 k-points, cell with vacuum) on 16 vCPUs (AMD EPYC), summing to 18 min.", "Together these used 8.5 vCPU-hours.", "These runs were for 5 cuts of its faces together."]}}